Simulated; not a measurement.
{"formula": "LiAuCl4", "space_group": "C2/c", "property": "electric field gradients and quadrupole couplings", "method": {"name": "r²SCAN", "program": "dft", "known_error": "These runs use's own PAW data, which differ from the ground state's."}, "notes": ["The gradients are for atoms at rest. Vzz is the tensor's principal value of largest size. A coupling is the size of eQVzz/h, for the isotope's tabulated quadrupole moment Q (Stone, IAEA, INDC(NDS)-0833, 2021). A site's number counts its element's sites in the structure's order.", "Spin–orbit coupling is left out, which can move the gradients at and beside Au. In our tests it moved some heavy elements' by next to nothing, and Bi's in Bi₂Se₃ by over half.", "The remaining notes are on the crystal's structure and ground state.", "In our tests on compounds of Rh, Ir, Pd, Pt or Au with oxygen or a halogen, the gap in r²SCAN was typically 30 to 50% narrower than HSE06's, which may itself be too wide."], "caution": "The crystal's structure or ground state is in some doubt; see the notes after the results.", "values": {"sites": {"Li": {"Vzz_1e21_V_per_m2": -0.055, "asymmetry": 0.24, "isotope": "7Li", "quadrupole_coupling_size_MHz": 0.053, "highest_NQR_line_MHz": 0.027}, "Au": {"Vzz_1e21_V_per_m2": 1.55, "asymmetry": 0.46, "Vzz_axis": "at 83° to its shortest bond (to Cl)", "isotope": "197Au", "quadrupole_coupling_size_MHz": 20.5, "highest_NQR_line_MHz": 10.6}, "Cl1": {"Vzz_1e21_V_per_m2": 27.6, "asymmetry": 0.11, "isotope": "35Cl", "quadrupole_coupling_size_MHz": 54.6, "highest_NQR_line_MHz": 27.3}, "Cl2": {"Vzz_1e21_V_per_m2": 29.1, "asymmetry": 0.06, "isotope": "35Cl", "quadrupole_coupling_size_MHz": 57.6, "highest_NQR_line_MHz": 28.8}}}, "structure": {"cell": {"a": 9.883, "b": 8.013, "c": 7.656, "beta": 94.14}, "sites": [["Li", "4e", 0, 0.5072, 0.25], ["Au", "4c", 0.25, 0.25, 0], ["Cl", "8f", 0.0181, 0.2774, 0.0066], ["Cl", "8f", 0.2489, 0.4614, 0.7958]], "relaxed_in": "r²SCAN", "starting_structure": "a guess, made by putting other elements into another crystal's structure, and relaxing or resizing it with learned potentials"}, "ground_state": {"method": "r²SCAN", "program": "dft", "energy_above_hull_meV_per_atom": 0, "magnetic_order": "none"}, "notes_on_the_results": {"notes": ["By Löwdin's projections in the DFT code, Au's d orbitals hold 9.23 electrons, and dxy + dx²−y² − (dxz + dyz)/2 − dz² is −0.56, with z along the axis of Vzz. These counts move charge from anions to cations, so they compare only between sites with like neighbours, and to about 0.03 electron. A positive imbalance makes Vzz more positive, but uneven p orbitals, which aren't counted, often outweigh it.", "The gradient at Au is less sure than the known error says. Those of linear gold(I) were 11 to 38% too small, and those of square-planar gold(III) up to 1.9 mm/s off, most of all where the measured one is near zero.", "The remaining notes are on the crystal's structure and ground state.", "Only estimates put some other structures of this formula higher, so one may still be lower. They rest partly on a stored DFT result in the DFT code's r²SCAN+rVV10, shifted by a fit to the scale of the DFT code's r²SCAN, and partly on structures that a learned potential relaxed, and DFT didn't."]}, "run_times": {"this_property": ["r²SCAN single point with electric field gradients (12 atoms, 147 k-points): 30 s on 4 vCPUs (Intel Xeon).", "r²SCAN single point (12 atoms, 147 k-points): 38 s on 4 vCPUs (Intel Xeon).", "Together these used 4.5 vCPU-minutes."]}}